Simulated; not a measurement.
{"formula": "ZnS", "space_group": "F-43m", "property": "point defect", "of": {"defect": "S on Zn's site"}, "method": {"name": "HSE06 supercell at one k-point, with the atoms relaxed from where r²SCAN left them after a search in PBEsol, and corrected for its size, with r²SCAN's changes of energy in a larger supercell of 128 atoms", "program": "VASP 6.6.1, with our DFT code for the band gap and the permittivities, and pydefect 0.10.1 for the correction", "known_error": "This sort of defect wasn't checked systematically, but donors' levels deeper than 0.1 eV were 0.3 eV from measured ones on average, and anion vacancies' 0.5 eV; those tests had no larger supercell and no relaxation in the hybrid."}, "notes": ["Only the nearest neighbours are listed, so longer bonds may be left out.", "The remaining notes are on the crystal's structure and ground state.", "The gap in r²SCAN is typically 20 to 30% too narrow, by our tests."], "caution": "Some of these results are doubtful; see the notes after them.", "values": {"host_band_gap_eV": 3.37, "stable_charges": [2, 1, 0, -1, -2], "transition_levels": [{"charges": "+2/+1", "above_valence_band_eV": 0.31, "below_conduction_band_eV": 3.06}, {"charges": "+1/0", "above_valence_band_eV": 0.64, "below_conduction_band_eV": 2.73}, {"charges": "0/-1", "above_valence_band_eV": 2.09, "below_conduction_band_eV": 1.28}, {"charges": "-1/-2", "above_valence_band_eV": 2.37, "below_conduction_band_eV": 1.0}], "capture_of_a_carrier": {"charge_before": -1, "captures": "hole", "zero_phonon_line_eV": 2.09, "relaxation_energy_eV": 1.32, "mean_phonon_energy_meV": 12, "huang_rhys_factor": 105.8, "classical_barrier_to_nonradiative_capture_eV": 0.11, "emission_peak_if_radiative_eV": 0.77, "emission_width_at_300_K_eV": 0.62}}, "structure": {"cell": {"a": 5.39}, "sites": [["Zn", "4a", 0, 0, 0], ["S", "4c", 0.25, 0.25, 0.25]], "relaxed_in": "r²SCAN", "starting_structure": "a measured one from the Crystallography Open Database"}, "ground_state": {"method": "r²SCAN", "program": "our DFT code", "energy_above_hull_meV_per_atom": 0, "magnetic_order": "none"}, "notes_on_the_results": {"notes": ["Charges from +4 to −2 were calculated, in a supercell of 54 atoms whose images lie 11.4 Å apart. There, at one mean-value k-point, away from Γ, VASP relaxed 25 defect structures with PBEsol, and then, with r²SCAN, the best at each charge that the defect held. A relaxation stops, often at its first step in the second functional, once it is predicted to gain under 4 meV more in the first or 8 meV in the second, and that gain is counted. One that runs out of steps may have up to 50 meV left. The size correction (after Kumagai and Oba) uses a static permittivity of 8.5.", "VASP then relaxed the perfect cell and five of the defect's structures in HSE06, on the same lattice. The perfect cell's atoms hardly moved. The valence-band top is the perfect cell's highest level, moved by r²SCAN's step from its k-point to the true top, and the gap of 3.4 eV is HSE06's by our DFT code.", "With r²SCAN, VASP also relaxed the states that are stable or nearly so in a larger supercell, of 128 atoms whose images lie 15.2 Å apart, and corrected them likewise. That changed their energies by +0.21 eV at +2, +0.15 eV at +1, +0.07 eV at 0, +0.20 eV at −1 and +0.01 eV at −2. HSE06 wasn't run in that cell, and its energies at those charges are given the same changes. A still larger cell might move a level by up to as much again, either way.", "As the Fermi level rises through the gap, the defect's charge goes from +2 to +1, then 0, then −1, then −2. (+2/+1) lies 0.31 eV above the valence-band top and 3.06 eV below the conduction-band bottom. (+1/0) lies 0.64 eV above the valence-band top and 2.73 eV below the conduction-band bottom. (0/−1) lies 2.09 eV above the valence-band top and 1.28 eV below the conduction-band bottom. (−1/−2) lies 2.37 eV above the valence-band top and 1.00 eV below the conduction-band bottom.", "Counting from the valence-band top, the study from r²SCAN's energies, in the same gap, has (+2/+1) at 0.26 eV; (+1/0) at 0.73 eV; (0/−1) at 1.98 eV; (−1/−2) at 2.43 eV.", "At a charge of +2, it has 2 S at 2.08 Å, where Zn had 4 S at 2.33 Å. At a charge of +1, with one unpaired electron and 84% of the atoms' spin on two S, it has 3 S at 2.11 to 2.46 Å, where Zn had 4 S at 2.33 Å, and lies 0.5 Å off the site. At a charge of 0, it has 3 S at 2.16 to 2.40 Å, where Zn had 4 S at 2.33 Å, and lies 0.8 Å off the site. At a charge of −1, with one unpaired electron and 68% of the atoms' spin on one S, it has 2 S at 2.28 Å, where Zn had 4 S at 2.33 Å, and lies 1.2 Å off the site. At a charge of −2, it has 1 S at 2.14 Å and 2 Zn at 2.42 to 2.53 Å, where Zn had 4 S at 2.33 Å, and lies 1.5 Å off the site, and one S atom has moved 1.1 Å away from the defect's site.", "The defect's own relaxation in HSE06 gained 0.05 eV at +2, 0.04 eV at +1, 0.02 eV at 0, 0.01 eV at −1 and 0.03 eV at −2.", "At a charge of −1 the defect can capture a hole from the valence-band top, which frees 2.09 eV. The atoms then move, by 5.8 amu^½ Å in mass-weighted distance, and give 1.32 eV to phonons, so the emission peaks at 0.77 eV. Of that relaxation, 0.12 eV is the correction for the cell's size, mostly for the ions' polarisation beyond it. The motion and its forces are only those within the cell. By the forces that set off that motion, the phonons' mean energy is 12 meV, and so the Huang–Rhys factor is 106. That makes the band 0.30 eV wide at half its height in the cold, and 0.62 eV at 300 K. The two states' parabolas cross 0.11 eV up, which is the classical barrier to capture without light. Any error in HSE06's gap passes into these energies. Stiff modes rule the phonons' mean energy, so the Huang–Rhys factor is a lower bound. In our one test, HSE06 put the emission of C in GaN 0.6 eV too low.", "HSE06 often makes so wide a gap too narrow, by a few tenths of an eV or, in the widest, by over 2 eV, so levels may lie further from one edge or both than is given, and one just inside the true gap may be missed."]}, "run_times": {"this_property": ["Our DFT code, r²SCAN single point (2 atoms, 6×6×6 k-mesh): 4 s on 4 vCPUs (AMD EPYC).", "Our DFT code, HSE06 single point (2 atoms, 6×6×6 k-mesh): 4 s on 16 vCPUs (AMD EPYC).", "Our DFT code, r²SCAN single point with band energies (2 atoms, 432 k-points, bands at 4 k-points): 3 s on 4 vCPUs (AMD EPYC).", "Our DFT code, r²SCAN DFPT Γ-point phonons, permittivity and Born charges with their ground state (2 atoms, 7×7×7 k-mesh, 7×7×7 k-mesh for the density and further k-points of its own for the field's response): 7 s on 4 vCPUs (AMD EPYC).", "pydefect, finite-size charge corrections, 32 runs: 2 to 3 s each on 4 vCPUs, summing to 65 s.", "Its runs, timed or not, include those on the perfect crystal, and the semilocal search for the defect's structures."]}}